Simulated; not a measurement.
{"formula": "FeRh2IrO8", "space_group": "Cmmm", "property": "Bader charges", "method": {"name": "r²SCAN+U (U = 2.5 eV on Fe), with Bader's analysis of the density", "program": "our DFT code", "known_error": "In our tests on over 100 crystals, our DFT code's and VASP's mean charges of an element differed by 0.01 e in the median, and by about 0.3 e at most, in perchlorates, where our DFT code's match a calculation with all the electrons."}, "notes": ["Sites are numbered by element in the order of the structure's list, and are given only where an element's atoms differ by 0.05 e or more.", "A Bader charge is not an oxidation state: in a salt it's usually smaller, and in an alloy it also counts how the atoms share the space.", "Our own script averages the atoms' charges, and gives any maximum of the density on a bond between two like atoms of a non-metal or metalloid to those atoms.", "Electrons between the atoms, as in an electride, count as an atom's unless the density has a maximum there.", "The values leave out spin–orbit coupling.", "The remaining notes are on the crystal's structure and ground state.", "r²SCAN+U can choose the wrong magnetic order, or give one to a crystal that really has none."], "caution": "The crystal's structure or ground state is in some doubt; see the notes after the results.", "structure": {"cell": {"a": 6.365, "b": 6.375, "c": 6.189}, "sites": [["Fe", "2a", 0, 0, 0], ["Rh", "4l", 0, 0.5, 0.2488], ["Ir", "2d", 0, 0, 0.5], ["O", "4g", 0.3084, 0, 0], ["O", "4h", 0.3014, 0, 0.5], ["O", "8n", 0, 0.1942, 0.2533]], "relaxed_in": "r²SCAN+U (U = 2.5 eV on Fe)", "starting_structure": "a calculated one from the Alexandria database"}, "values": {"mean_charges_e": {"Fe": 1.96, "Rh": 1.69, "Ir": 2.07, "O": -0.93}, "charges_of_unlike_sites_e": {"O1": -0.92, "O2": -0.88, "O3": -0.95}, "mean_basin_volumes_Å3": {"Fe": 7.4, "Rh": 10.8, "Ir": 11.3, "O": 10.7}}, "ground_state": {"method": "r²SCAN+U", "program": "our DFT code", "energy_above_hull_meV_per_atom": 23, "magnetic_order": "antiferromagnetic"}, "notes_on_the_results": {"notes": ["The remaining notes are on the crystal's structure and ground state.", "The crystal comes out as a metal with its U, which suits insulators: a U favours moments, and an order of charges or orbitals that would open a gap can be missed."]}, "run_times": {"this_property": ["Our DFT code, r²SCAN+U single point with Bader charges (24 atoms, 392 k-points, spin-polarised): 53 s on 16 vCPUs (AMD EPYC)."]}}